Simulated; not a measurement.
{"title": "NF₃ breaking its N–F bond, on bare Si(111), with adatoms and rest atoms (2×2)", "sort": "an etchant's dissociation", "process": "chemical etching, by neutral molecules or atoms in a vacuum, with no ions, light or solvent", "equation": "the surface + NF₃(g) → F (on 1 Si) + NF₂ (on 1 Si)", "notation": "A star marks an atom that is bound to the rest of the solid, a dot a dangling bond, and (g) one molecule or atom in the gas.", "surface": "bare Si(111), with adatoms and rest atoms (2×2).", "molecules": ["NF₃, nitrogen trifluoride"], "series": [{"series": "A molecule breaks one of its bonds on a bare surface (the surface: bare Si(111), with adatoms and rest atoms (2×2))", "what_changes": "the etchant", "here": "NF₃"}, {"series": "A molecule breaks one of its bonds on a bare surface (the etchant: NF₃)", "what_changes": "the surface and its site", "here": "bare Si(111), with adatoms and rest atoms (2×2)"}], "method": {"slab": "The slab was cut from the bulk crystal, with 3 bilayers, adatoms on T4 sites and an H-capped back. The lowest bilayer and its H are held. For this record DFT relaxed all but the 36 held atoms of the slab's 87 (Si₇₅H₁₂), in a periodic cell of 13.31 by 13.31 Å at 120° (1.54 nm²) that is 25 Å high.", "dft": "Plane-wave PAW DFT, with a cutoff of 570 eV (around which the plane waves fade out), a 2×2 mesh of k-points shifted from Γ by 0.5 and 0.5 of a step, Gaussian smearing of 0.01 eV and a dipole correction. Each gas is one molecule in a box, at the same cutoff. Structures were converged on r²SCAN+rVV10's own forces, to 0.03 eV/Å unless a doubt says otherwise, by our optimiser, in which a learned potential only chooses the next point. Each energy is then a single point with a search for lower electronic states, magnetic ones included. The values in HSE06-D3(BJ), rev-vdW-DF2 and RPBE are such single points on r²SCAN+rVV10's structures, and not those methods' own minima or saddles. RPBE has no dispersion term, so can put a state that dispersion binds, as it does a large adsorbed molecule, far too high.", "search": "Paths were searched with the potential PET-MAD (PET-MAD-S 1.6, learned from r²SCAN without spin), with D3(BJ) added. From 4 choices of reacting atoms it relaxed 112 poses with the bonds half made, tried to climb from 16 of them to saddles, and drove the bonds from 10 other starts, and found 10 paths, repeats included. The choices were of these sorts: with only F drawn to Si; with F drawn to Si and N to Si. 5 of the lowest paths were then tried in DFT. The record gives one that runs downhill from the gas if there is one, and otherwise the lowest, preferring those without side reactions. Each saddle has a negative curvature in DFT, and was followed down on both sides. A lower path, or another reaction altogether, may exist. Any barrier between the gas and the path's start wasn't searched for in DFT. Beside those counts, a second search from 40 new starts, with another learned potential, offered DFT no further path. The lowest product was sought from poses of the whole gas, and then by 582 relaxations in another learned potential, with the fragments set down at random sites or as in like cases' products. DFT relaxed 4 of the forms that those searches gave, and 1 more, built by rule from this or like cases' products. The times that are listed leave out those searches' runs on the potentials.", "zero_point_terms": "They are harmonic, from the vibrations of 10 atoms at and around the reacting bonds, with all the others held.", "warnings": "The optimiser's points go through the program's interface for dynamics, which can warn of a trajectory's energy whenever the search jumps to an unrelated structure. A real change of electronic state at a given structure shows against its single point, and is then listed as a doubt."}, "known_errors": ["This sort of step hasn't been checked against measurements. Where 17 saddles from the same search were set against experiments, mostly for small molecules on silicon and metals, r²SCAN+rVV10's energy from the gas was off by 0.38 eV on average (70% of their mean size), and too low in 16.", "In a random 44 steps with a whole barrier, a harder search from another seed moved that by a mean 0.04 eV (3%), and lowered no highest saddle by over 0.05 eV, but in two it found only a barrier 0.3 or 0.5 eV (5 or 48%) higher. Of eight with a partial or stray path, it lowered one by 1.05 eV (75% of those barriers' mean). Of 11 with no barrier, it gave a saddle in one. ", "Energies are electronic ones, extrapolated to no smearing, with no zero-point, thermal or entropy terms and no spin–orbit coupling. They hold for this slab and coverage, and the slab's size wasn't varied for this case.", "The usual search tries only some starts, at nearby pairs of sites, so for a dissociation it can miss a much easier route, such as an attack from another side or by a farther atom."], "doubts": ["Some of these results are doubtful; see the notes after them."], "reacting_bonds": {"mechanism_searched": "One N–F bond parts. The halves were drawn towards open atoms of the surface, but are free to end anywhere, or to part further.", "site_and_mechanism": "with only F drawn to Si", "bonds_to_break": ["F89–N88"], "pairs_that_the_search_drew_together": ["Si73–F89"]}, "outcome": "One saddle was found on the path.", "values": [{"quantity": "barrier", "definition": "The energy of the saddle less that of the path's start.", "eV": {"r²SCAN+rVV10": 0.32, "HSE06-D3(BJ)": 0.53, "rev-vdW-DF2": 0.22, "RPBE": 0.27}, "agreement": "The slab's 3 methods with dispersion span 0.31 eV, or 97% of r²SCAN+rVV10's value.", "zero_point_term_to_add_eV": {"r²SCAN+rVV10": -0.03}}, {"quantity": "saddle's energy from the gas", "definition": "The energy of the saddle less that of the reactants apart. It's negative where the saddle lies below the gas's level.", "eV": {"r²SCAN+rVV10": 0.1, "HSE06-D3(BJ)": 0.37, "rev-vdW-DF2": 0.03, "RPBE": 0.38}, "agreement": "The slab's 3 methods with dispersion agree on the sign, and span 0.34 eV. RPBE, without dispersion, has the same sign as r²SCAN+rVV10.", "zero_point_term_to_add_eV": {"r²SCAN+rVV10": -0.02}}, {"quantity": "reverse barrier", "definition": "The energy of the saddle less that of the path's end.", "eV": {"r²SCAN+rVV10": 5.12, "HSE06-D3(BJ)": 5.33, "rev-vdW-DF2": 4.72, "RPBE": 4.54}, "agreement": "The slab's 3 methods with dispersion span 0.61 eV, or 12% of r²SCAN+rVV10's value.", "zero_point_term_to_add_eV": {"r²SCAN+rVV10": -0.06}}, {"quantity": "largest rise", "definition": "Each method's own largest rise from one state to a later one, between the reactants and the products, among the states that it calculated. In r²SCAN+rVV10 it's from the path's start to the saddle.", "eV": {"r²SCAN+rVV10": 0.32, "HSE06-D3(BJ)": 0.53, "rev-vdW-DF2": 0.22, "RPBE": 0.38}, "agreement": "The slab's 3 methods with dispersion span 0.31 eV, or 97% of r²SCAN+rVV10's value.", "zero_point_term_to_add_eV": {"r²SCAN+rVV10": -0.03}}, {"quantity": "adsorption energy", "definition": "The energy of the path's start less that of the reactants apart. It's negative where the gas binds, before it reacts. Only places near the reacting sites were searched.", "eV": {"r²SCAN+rVV10": -0.22, "HSE06-D3(BJ)": -0.16, "rev-vdW-DF2": -0.19, "RPBE": 0.11}, "agreement": "The slab's 3 methods with dispersion agree on the sign, and span 0.06 eV, or 27% of r²SCAN+rVV10's value. RPBE, without dispersion, has the opposite sign to r²SCAN+rVV10.", "zero_point_term_to_add_eV": {"r²SCAN+rVV10": 0.01}}, {"quantity": "reaction energy", "definition": "The energy of the path's end less that of the reactants apart. It's negative where the step releases energy. The product is the minimum in which this path ends, and may not be the lowest.", "eV": {"r²SCAN+rVV10": -5.01, "HSE06-D3(BJ)": -4.96, "rev-vdW-DF2": -4.69, "RPBE": -4.16}, "agreement": "The slab's 3 methods with dispersion agree on the sign, and span 0.32 eV, or 6% of r²SCAN+rVV10's value. RPBE, without dispersion, has the same sign as r²SCAN+rVV10.", "zero_point_term_to_add_eV": {"r²SCAN+rVV10": 0.03}}], "rate_constants": {"about": "log₁₀ of rates in s⁻¹ over one saddle at one site, by harmonic transition-state theory. Each takes its method's energies, and r²SCAN+rVV10's quantum vibrations of the atoms that the zero-point terms cover, with those under 50 cm⁻¹ raised to that. The spread is that of the methods with dispersion. It isn't the whole error, since tunnelling, other paths, anharmonic motion and the other atoms' entropy are left out. None is given where a barrier is too low for the theory, or from a molecule that the method binds by under 3kT. They haven't been checked against measurements, and aren't rates of growth or etching.", "tables": [{"of": "From the gas over the saddle. It's for a free site and an ideal gas at 1 Torr, and holds while adsorbed molecules mostly desorb again. None is given where they would mostly fill the site.", "rates": [{"celsius": 25, "log10_per_second": {"r²SCAN+rVV10": 0.0, "HSE06-D3(BJ)": -4.4, "rev-vdW-DF2": 1.3, "RPBE": -4.6}, "spread_in_decades": 5.7}, {"celsius": 250, "log10_per_second": {"r²SCAN+rVV10": 1.1, "HSE06-D3(BJ)": -1.4, "rev-vdW-DF2": 1.8, "RPBE": -1.5}, "spread_in_decades": 3.2}, {"celsius": 600, "log10_per_second": {"r²SCAN+rVV10": 1.9, "HSE06-D3(BJ)": 0.4, "rev-vdW-DF2": 2.3, "RPBE": 0.3}, "spread_in_decades": 1.9}]}, {"of": "From the path's start over the saddle. The molecule can desorb instead, so this doesn't rank gases by how readily they react.", "rates": [{"celsius": 25, "log10_per_second": {"r²SCAN+rVV10": 6.9, "HSE06-D3(BJ)": 3.4, "rev-vdW-DF2": 8.6, "RPBE": null}, "spread_in_decades": 5.2}, {"celsius": 250, "log10_per_second": {"r²SCAN+rVV10": 9.1, "HSE06-D3(BJ)": 7.1, "rev-vdW-DF2": 10.1, "RPBE": null}, "spread_in_decades": 3.0}]}, {"of": "Backwards from the path's end over the saddle.", "rates": [{"celsius": 25, "log10_per_second": {"r²SCAN+rVV10": -72.5, "HSE06-D3(BJ)": -76.1, "rev-vdW-DF2": -65.6, "RPBE": -62.7}, "spread_in_decades": 10.5}, {"celsius": 250, "log10_per_second": {"r²SCAN+rVV10": -35.4, "HSE06-D3(BJ)": -37.4, "rev-vdW-DF2": -31.5, "RPBE": -29.8}, "spread_in_decades": 5.9}, {"celsius": 600, "log10_per_second": {"r²SCAN+rVV10": -15.7, "HSE06-D3(BJ)": -16.9, "rev-vdW-DF2": -13.3, "RPBE": -12.3}, "spread_in_decades": 3.6}]}]}, "notes": ["A separate search over sites and conformers found no product of this equation alone that lies more than 0.05 eV below this path's."], "states": {"about": "All of these are r²SCAN+rVV10's, unless a key names another method. An atom's number is its place in the cell, and a bonded neighbour is any atom within about 1.3 times the sum of the covalent radii, which at a saddle can be a mere contact. Energies count from the surface before the step, with any arriving gas far away. An imaginary wavenumber is from DFT's curvature along a direction that the optimiser's model gave, so its size is a lower limit. Bader's charges are left out where their basins were doubtful, and on a slab with covalent bonds between like atoms, where their signs can mislead. Löwdin's are on another scale, and are too positive by the electrons that their orbitals miss, as their mean shows. A slab's gap and edges are those of the whole thin slab at its k-points, surface states and underside included, so they aren't the material's own. Those points omit Γ, so they can overstate even the slab's gap, and serve only to compare states. Where a molecule has no bound empty level, its LUMO is a state of its box. The dipole is the whole cell's, and is positive where its positive end is on top.", "in_order": [{"state": "the surface before the step", "is": "a minimum", "bonded_neighbours_Å": {"Si73": "Si49 2.40, Si64 2.47, Si61 2.47, Si65 2.47"}, "loewdin_charges_e": {"Si73": 0.15, "mean of all atoms": 0.04}, "gap_eV": {"r²SCAN+rVV10": 0.81, "HSE06-D3(BJ)": 1.13}, "band_edges_from_the_vacuum_eV": {"r²SCAN+rVV10": {"highest_filled": -5.11, "lowest_empty": -4.31}, "HSE06-D3(BJ)": {"highest_filled": -5.25, "lowest_empty": -4.11}}, "dipole_e_Å": -0.2}, {"state": "the arriving gas", "is": "a molecule of NF₃", "lengths_Å": {"F89–N88": 1.38}, "bonded_neighbours_Å": {"N88": "F90 1.38, F91 1.38, F89 1.38", "F89": "N88 1.38"}, "loewdin_charges_e": {"N88": 0.61, "F89": -0.14, "mean of all atoms": 0.04}, "homo_lumo_gap_eV": {"r²SCAN+rVV10": 8.08, "HSE06-D3(BJ)": 9.71}}, {"state": "the path's start", "is": "a minimum", "energy_eV": -0.22, "lengths_Å": {"F89–N88": 1.38, "Si73–F89": 3.9}, "bonded_neighbours_Å": {"Si73": "Si49 2.40, Si64 2.47, Si61 2.47, Si65 2.47", "N88": "F90 1.38, F89 1.38, F91 1.39", "F89": "N88 1.38"}, "loewdin_charges_e": {"Si73": 0.15, "N88": 0.6, "F89": -0.14, "mean of all atoms": 0.04}, "gap_eV": {"r²SCAN+rVV10": 0.8, "HSE06-D3(BJ)": 1.13}, "dipole_e_Å": -0.2}, {"state": "the saddle", "is": "a saddle", "energy_eV": 0.1, "lengths_Å": {"F89–N88": 1.62, "Si73–F89": 2.58}, "imaginary_wavenumber_per_cm": 370, "bonded_neighbours_Å": {"Si73": "Si49 2.42, Si64 2.45, Si65 2.45, Si61 2.48", "N88": "F90 1.35, F91 1.36, F89 1.62", "F89": "N88 1.62"}, "loewdin_charges_e": {"Si73": 0.25, "N88": 0.53, "F89": -0.3, "mean of all atoms": 0.04}, "gap_eV": {"r²SCAN+rVV10": 0.78, "HSE06-D3(BJ)": 1.1}, "dipole_e_Å": -0.3}, {"state": "the path's end", "is": "a minimum", "energy_eV": -5.01, "lengths_Å": {"F89–N88": 4.4, "Si73–F89": 1.6}, "bonded_neighbours_Å": {"Si73": "F89 1.60, Si64 2.45, Si65 2.45, Si61 2.46, Si49 2.62", "N88": "F91 1.42, F90 1.42, Si67 1.86", "F89": "Si73 1.60"}, "loewdin_charges_e": {"Si73": 0.74, "N88": 0.09, "F89": -0.45, "mean of all atoms": 0.04}, "gap_eV": {"r²SCAN+rVV10": 0.72, "HSE06-D3(BJ)": 1.05}, "dipole_e_Å": -0.49, "other_bonds_since_the_reactants": "Si67–N88 formed"}]}, "structures": {"about": "Positions in Å of the reacting groups and the atoms that hold them, with the vacuum along +z. The minima and saddles are r²SCAN+rVV10's. The slab is periodic in its plane, so two bonded atoms may be printed a cell apart.", "the path's start": "Si49 -2.22 7.70 13.33; Si61 -4.33 7.69 14.45; Si64 -1.16 5.87 14.45; Si65 -1.16 9.52 14.44; Si67 2.22 7.70 15.03; Si73 -2.21 7.70 15.73; N88 0.66 10.49 17.40; F89 -0.25 9.91 18.27; F90 1.76 10.66 18.22; F91 0.17 11.78 17.30", "the saddle": "Si49 -2.21 7.69 13.33; Si61 -4.32 7.69 14.45; Si64 -1.17 5.88 14.47; Si65 -1.17 9.51 14.47; Si67 2.23 7.69 14.95; Si73 -2.21 7.69 15.75; N88 0.54 7.74 17.33; F89 -0.94 7.72 17.99; F90 1.10 6.76 18.07; F91 1.00 8.87 17.92", "the path's end": "Si49 -2.23 7.69 13.32; Si61 -4.25 7.69 14.55; Si64 -1.24 5.93 14.55; Si65 -1.24 9.45 14.55; Si67 2.21 7.69 14.52; Si73 -2.23 7.69 15.94; N88 2.02 7.69 16.36; F89 -2.22 7.69 17.54; F90 2.80 6.59 16.82; F91 2.78 8.80 16.83"}, "notes_on_the_results": {"doubts": ["The (2×2) pattern is a model of the real face's larger 7×7 reconstruction."]}, "run_times": ["search for the step's paths with the learned potential PET-MAD and D3(BJ) (91 atoms): 1,636 s on 16 vCPUs (AMD EPYC).", "starts for a second search with the learned potential PET-MAD and D3(BJ) (91 atoms): 169 s on 8 vCPUs (Intel Xeon).", "searches for saddles and their ends with a learned potential, and not DFT (91 atoms): 201 s on one shared H100.", "r²SCAN+rVV10 relaxation, with the learned potential PET-MAD choosing the steps, 10 runs (87 to 91 atoms): 53 to 477 s each on 16 vCPUs (AMD EPYC, AMD EPYC 9755, Intel Xeon, Intel Xeon Platinum 8488C).", "r²SCAN+rVV10 single point, with a search for lower electronic states, 13 runs (87 to 91 atoms): 124 to 926 s each on 16 vCPUs (AMD EPYC, AMD EPYC 9755, Intel Xeon, Intel Xeon 6975P-C).", "r²SCAN+rVV10 relaxation of a molecule in the DFT code, with the learned potential PET-MAD choosing the steps (4 atoms): 17 s on 8 vCPUs (AMD EPYC).", "r²SCAN+rVV10 single point of a molecule in the DFT code, with a search for lower electronic states (4 atoms): 14 s on 8 vCPUs (AMD EPYC).", "r²SCAN+rVV10 search for saddles and their ends in the DFT code, with the learned potential PET-MAD choosing the steps (91 atoms): 2,506 s on 16 vCPUs (Intel Xeon).", "rev-vdW-DF2 single point of a molecule in the DFT code, with a search for lower electronic states (4 atoms): 11 s on 8 vCPUs (AMD EPYC).", "RPBE single point of a molecule in the DFT code, with a search for lower electronic states (4 atoms): 6 s on 8 vCPUs (AMD EPYC).", "HSE06-D3(BJ) single point of a molecule in the DFT code, with a search for lower electronic states (4 atoms): 12 s on 8 vCPUs (AMD EPYC).", "rev-vdW-DF2 single point, with a search for lower electronic states (87 atoms): 83 s on 16 vCPUs (AMD EPYC).", "RPBE single point, with a search for lower electronic states (87 atoms): 121 s on 16 vCPUs (AMD EPYC 9755).", "HSE06-D3(BJ) single point, with a search for lower electronic states (87 atoms): 17 s on one H100.", "rev-vdW-DF2 single points on 3 structures in the DFT code, with a search for lower electronic states (91 atoms): 768 s on 16 vCPUs (Intel Xeon).", "RPBE single points on 3 structures in the DFT code, with a search for lower electronic states (91 atoms): 242 s on 16 vCPUs (AMD EPYC).", "HSE06-D3(BJ) single points on 3 structures in the DFT code, with a search for lower electronic states (91 atoms): 61 s on one H100.", "r²SCAN+rVV10 force constants by finite differences in the DFT code, 4 runs (87 to 91 atoms): 760 to 1,415 s each on 16 vCPUs (AMD EPYC 9755, Intel Xeon 6975P-C).", "r²SCAN+rVV10 force constants by finite differences in the DFT code (4 atoms): 47 s on 8 vCPUs (AMD EPYC)."]}